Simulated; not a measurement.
{"formula": "Zr6Co16Ge7", "space_group": "Fm-3m", "property": "relaxed structure and formation energy", "method": {"name": "r²SCAN", "program": "dft", "known_error": "On magnetic metals in our tests, it missed measured formation enthalpies by 0.08 eV per atom and volumes by 2% on average. Its competing phases and elements may have used one too. Put on one zero, their energies agreed within 0.13 meV per atom in nine of ten, but about one magnetic run in fifty ended in another state."}, "notes": ["A learned potential took the relaxation's first steps, and DFT finished it. No distortion of lower symmetry was looked for, except any that an order of spins or orbitals brings, so the crystal may be unstable against one.", "The hull is built from a list of measured and predicted phases of these elements, in the same method. Most of those were relaxed by a learned potential and then loosely by DFT, which in a few left the potential's cell as it was.", "In our tests the cohesive energies of 22 transition metals missed by 0.4 eV per atom on average, and a compound carries its elements' errors in proportion.", "The states at the Fermi level are averaged over about 0.1 eV.", "A label such as Co1 counts that element's sites, in the structure's order.", "The formation energy is relative to ω-Zr (lower in r²SCAN than its usual form), ferromagnetic fcc Co (lower in r²SCAN than its usual form) and diamond Ge.", "Our list of phases has no other structure of this formula, so none was compared.", "r²SCAN puts the magnetic metals Cr, Fe and Co too low in energy beside many of their compounds, so one that has been made can seem unstable, most of all where that element is among its competing phases. In our tests, the formation energies of CoSb, Co₂P, Zr₂Co, HfCo₂, FeGe, FeSi and Cr₃Si lay about 0.1 to 0.2 eV per atom above measured ones, but those of Pt's alloys with Cr or Fe (CrPt₃, FePt, FePt₃ and Fe₃Pt) lay about as far below.", "r²SCAN can give a metal moments that are too large, or that the real one lacks, and can choose the wrong order."], "values": {"formation_energy_eV_per_atom": -0.402, "energy_above_hull_meV_per_atom": 37, "cohesive_energy_eV_per_atom": 5.12, "band_gap_eV": 0.0, "states_at_fermi_level_per_eV_per_atom": 0.4, "unenhanced_sommerfeld_coefficient_mJ_per_K2_per_mol_of_atoms": 0.95, "density_g_per_cm3": 8.56, "volume_Å3_per_atom": 13.36, "magnetic_order": "antiferromagnetic", "kind_of_order_is_decided_in_this_method": true, "net_moment_μB_per_formula_unit": 0.0, "dimensions_of_bonding": 3, "is_polar": false, "nearest_neighbours_Å": {"Co–Ge": 2.37, "Zr–Co": 2.79}, "neighbours": {"Zr": "8 Co (4 at 2.79 and 4 at 2.88 Å), 4 Ge at 2.93 Å and 4 Zr at 3.43 Å [1 more Ge at 3.36 Å]", "Co1": "4 Ge (1 at 2.42 and 3 at 2.54 Å), 6 Co (3 at 2.53 and 3 at 2.79 Å) and 3 Zr at 2.79 Å", "Co2": "3 Ge at 2.37 Å, 6 Co (3 at 2.48 and 3 at 2.53 Å) and 3 Zr at 2.88 Å [icosahedron]", "Ge1": "8 Co at 2.42 Å [cube]", "Ge2": "8 Co (4 at 2.37 and 4 at 2.54 Å) and 4 Zr at 2.93 Å [icosahedron]"}, "lowest_mixture_of_other_formulas": [{"formula": "ZrCoGe", "space_group": "Pnma", "share_of_atoms": 0.414, "formation_energy_eV_per_atom": -0.682, "structure_is_from": "the Materials Project"}, {"formula": "Zr4Co7Ge6", "space_group": "Im-3m", "share_of_atoms": 0.293, "formation_energy_eV_per_atom": -0.535, "structure_is_from": "the Materials Project"}, {"formula": "Co", "share_of_atoms": 0.293}], "energy_above_that_mixture_meV_per_atom": 37}, "structure": {"cell": {"a": 11.574}, "sites": [["Zr", "24e", 0.2907, 0, 0], ["Co", "32f", 0.1206, 0.1206, 0.1206], ["Co", "32f", 0.3258, 0.3258, 0.3258], ["Ge", "4a", 0, 0, 0], ["Ge", "24d", 0, 0.25, 0.25]], "relaxed_in": "r²SCAN", "before_relaxation": {"source": "a calculated one from the Materials Project", "space_group": "Fm-3m", "cell": {"a": 11.57}, "sites": [["Zr", "24e", 0.2907, 0, 0], ["Co", "32f", 0.1206, 0.1206, 0.1206], ["Co", "32f", 0.326, 0.326, 0.326], ["Ge", "4a", 0, 0, 0], ["Ge", "24d", 0, 0.25, 0.25]]}}, "notes_on_the_results": {"notes": ["The relaxed crystal is itself among the listed phases, one from the Materials Project, and the Materials Project or the COD lists a sample in its space group."]}, "run_times": {"relaxation_and_ground_state": ["The learned potential PET-OMat, first guess at the structure, which DFT may not use (29 atoms): 14 s on 4 vCPUs (Intel Xeon).", "r²SCAN single point, 11 runs (29 atoms): from 19 s (5×5×5 k-mesh, light settings) to 4.5 min (5×5×5 k-mesh, spin-polarised, light settings) on 4 vCPUs, summing to 15 min.", "r²SCAN single point, 10 runs (spin-polarised): from 25 s (29 atoms, 6×6×6 k-mesh) to 3.2 min (29 atoms, 5×5×5 k-mesh, light settings) on 16 vCPUs, summing to 16 min.", "r²SCAN relaxation, 2 runs (29 atoms, 5×5×5 k-mesh, spin-polarised, 5 steps): 5 to 6 s each on one H100 GPU.", "r²SCAN relaxation (29 atoms, 5×5×5 k-mesh, spin-polarised, 5 steps): 19 s on 16 vCPUs (AMD EPYC).", "r²SCAN single point, 6 runs (29 atoms, 5×5×5 k-mesh, spin-polarised, light settings): 5.3 to 41 min each on 4 vCPUs (Intel Xeon), summing to 90 min.", "r²SCAN single point, 20 runs (spin-polarised, light settings): from 82 s (58 atoms, 64 k-points) to 10 min (29 atoms, 5×5×5 k-mesh) on 16 vCPUs, summing to 98 min.", "r²SCAN single point, 8 runs (29 atoms, 5×5×5 k-mesh, spin-polarised, light settings): 3.0 to 17 min each on 32 vCPUs, summing to 57 min.", "r²SCAN single point, 19 runs (29 atoms, 5×5×5 k-mesh, spin-polarised, light settings): 63 s to 6.8 min each on one H100 GPU, summing to 52 min.", "r²SCAN single point, with its SCF unconverged, 11 runs (29 atoms, 5×5×5 k-mesh, spin-polarised, light settings): 3.1 to 15 min each on 16 vCPUs, summing to 95 min.", "r²SCAN single point, with its SCF unconverged, 10 runs (29 atoms, 5×5×5 k-mesh, spin-polarised, light settings): 15 to 46 min each on 4 vCPUs, summing to 4.7 h.", "r²SCAN single point with band energies (29 atoms, 6×6×6 k-mesh, bands at 29 k-points, spin-polarised): 5 s on one H100 GPU.", "Together these used 112 vCPU-hours and 52 min of an H100."]}}